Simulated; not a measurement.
{"formula": "C4H11NO6P2", "space_group": "P-1", "property": "spin–orbit splittings at the band edges", "method": {"name": "r²SCAN with spin–orbit coupling", "program": "dft", "known_error": "In our tests on 11 semiconductors with no atom heavier than tellurium, r²SCAN's split-off energies were typically 5% under the measured ones (in Carrier and Wei, arXiv:cond-mat/0403409), while its gaps are usually too narrow, and its spin splittings have had only one test against measurement (Sakano et al., arXiv:1205.3005)."}, "notes": ["The bands, and so the gap, were made self-consistent with spin–orbit coupling, with no atom moved.", "The crystal has an inversion, which with time reversal keeps every level twofold, so no band's spins are split.", "Coordinates of k are in the reciprocal axes of the conventional cell.", "The remaining notes are on the crystal's structure and ground state.", "In a crystal of molecules, the gap in r²SCAN+rVV10 was typically 35 to 45% narrower than by G₀W₀ in our tests."], "structure": {"cell": {"a": 6.648, "b": 7.637, "c": 8.493, "alpha": 78.93, "beta": 86.07, "gamma": 72.78}, "sites": [["C", "2i", 0.0846, 0.0957, 0.2417], ["C", "2i", 0.2482, 0.3319, 0.2742], ["C", "2i", 0.2782, 0.0739, 0.1335], ["C", "2i", 0.4108, 0.168, 0.2092], ["H", "2i", 0.0529, 0.9208, 0.8095], ["H", "2i", 0.0469, 0.6231, 0.8362], ["H", "2i", 0.0567, 0.6723, 0.6384], ["H", "2i", 0.0862, 0.2505, 0.6778], ["H", "2i", 0.1186, 0.0058, 0.3588], ["H", "2i", 0.2324, 0.1458, 0.0115], ["H", "2i", 0.3599, 0.9277, 0.133], ["H", "2i", 0.3722, 0.6626, 0.4976], ["H", "2i", 0.4321, 0.4512, 0.8781], ["H", "2i", 0.5028, 0.0701, 0.3071], ["H", "2i", 0.479, 0.7816, 0.8755], ["P", "2i", 0.233, 0.5598, 0.1469], ["P", "2i", 0.3028, 0.3364, 0.4833], ["O", "2i", 0.0398, 0.7033, 0.19], ["O", "2i", 0.1921, 0.2014, 0.5856], ["O", "2i", 0.2326, 0.5314, 0.5171], ["O", "2i", 0.24, 0.5319, 0.9744], ["O", "2i", 0.4386, 0.6005, 0.1895], ["O", "2i", 0.4552, 0.7547, 0.4982], ["N", "2i", 0.0386, 0.2937, 0.2641]], "relaxed_in": "r²SCAN+rVV10", "starting_structure": "a measured one from the Crystallography Open Database"}, "values": {"r²SCAN_gap_without_the_coupling_eV": 6.45, "r²SCAN_gap_with_the_coupling_eV": 6.45, "valence_top_at": "zone-boundary point k = (0.5, 0, 0)", "conduction_bottom_at": "Γ", "valence_spin_splitting_meV": 0, "valence_spin_splitting_coefficient_α_eV_Å": 0, "conduction_spin_splitting_meV": 0, "conduction_spin_splitting_coefficient_α_eV_Å": 0}, "ground_state": {"method": "r²SCAN+rVV10", "program": "dft", "energy_above_hull_meV_per_atom": 91, "magnetic_order": "none"}, "notes_on_the_results": {"notes": ["Without the coupling, neither edge is a threefold level that lies clear of the other bands, so no split-off energy is given."]}, "run_times": {"this_property": ["r²SCAN single point, 2 runs (48 atoms): 8 s (24 k-points) and 15 s (100 k-points) on 16 vCPUs (AMD EPYC).", "r²SCAN single point with band energies, 3 runs (48 atoms, 24 k-points): from 9 s (bands at 29 k-points) to 19 s (bands at 114 k-points) on 16 vCPUs (AMD EPYC), summing to 37 s.", "r²SCAN+SOC single point with band energies (48 atoms, 24 k-points, with a search for the band edges over many further k-points): 21 s on 16 vCPUs (AMD EPYC).", "Together these used 22 vCPU-minutes."]}}